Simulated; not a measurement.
{"material": "amorphous Ta₄₃Zr₂₈Y₂₄Hf₅ oxide", "family": "amorphous high-κ oxides", "design": {"base": "Ta", "second": "Hf", "second_percent": 5, "third": "Zr", "third_percent": 28, "fourth": "Y", "fourth_percent": 24, "nitrogen": 0}, "nominal_atomic_percent": {"Hf": 1.62, "O": 67.69, "Ta": 13.89, "Y": 7.75, "Zr": 9.05}, "method": "One cell of this glass, which learned potentials quenched from the melt and DFT then relaxed. One cell's values scatter about the glass's. Springs kept the hot anions from pairing. So fast a quench leaves more disorder than a real glass has, and the composition may really crystallise or unmix. VASP then calculated the cells in r²SCAN+rVV10 at one k-point, without spin. A cell counts as relaxed if no force is over 0.15 eV/Å. A learned potential proposes how the ions follow a strain or a field, and directions in which it slides are pinned. That can leave one cell's modulus a fifth too high. The moduli are Voigt's averages, an upper bound. Neighbours are counted within 1.32 times the cation's usual distance to its three nearest anions, and their means are over the cations. The mean bond length averages each kind of bond's median. The formation energy is from the elements' crystals and molecules, whose runs had their own cutoff and k-meshes, with no correction. The electrons' responses are plain r²SCAN's. The spectrum is of independent electrons on a finer mesh, with the empty bands raised by HSE06's shift. Tauc's line is fitted where α is 30,000 to 200,000 per cm, and no gap is given where it ends well below the cells' lowest transitions. The index is at 633 nm, from ε∞ in a finite field, with that spectrum's dispersion.", "check_against_measurements": {"summary": "Against measurements on dense films and bulk glasses of oxides and oxynitrides, this method's mean error, and its root-mean-square error in a change, were: density 1% low and 5% (45 cases); Young's modulus 18% low and 21% (29 cases); index 1% high and 3% (34 cases); dielectric constant κ 3% low and 37% (76 cases); Tauc gap 13% low and 23% (31 cases, and 1 with no value). Over amorphous materials of all sorts, they were 1% high and 2% for 50 bond lengths, and 1% high and 13% for 53 coordination numbers. No formation energy or thermal conductivity was compared.", "properties": {"density": {"bar": "met", "least_change_taken_as_resolved": "12%"}, "Young's modulus": {"bar": "missed, with an error in a change of 21% (23% among films), against a bar of 11% and 64% for predicting no change", "least_change_taken_as_resolved": "26%"}, "refractive index": {"bar": "missed, with an error in a change of 4.1% among films, against a bar of 3.5% and 19% for predicting no change", "least_change_taken_as_resolved": "7%"}, "dielectric constant κ": {"bar": "missed, with an error in a change of 37% (45% among films), against a bar of 15% and 90% for predicting no change", "least_change_taken_as_resolved": "57%"}, "Tauc gap": {"bar": "missed, with an error in a change of 23%, against a bar of 9% and 39% for predicting no change", "least_change_taken_as_resolved": "26%"}, "mean bond length": {"bar": "missed, with an error in a change of 2.7% among films, against a bar of 2% and 22% for predicting no change", "least_change_taken_as_resolved": "4%"}, "mean coordination number": {"bar": "missed, with an error in a change of 13% (15% among films), against a bar of 10% and 69% for predicting no change", "least_change_taken_as_resolved": "17%"}}}, "atoms_in_the_cell": {"Hf": 2, "O": 69, "Ta": 14, "Y": 8, "Zr": 9}, "density_g_per_cm3": 6.533, "youngs_modulus_gpa": 100.731, "mean_coordination": 6.061, "mean_bond_length_angstrom": 2.111, "formation_energy_ev_per_atom": -3.415, "bulk_modulus_gpa": 89.855, "shear_modulus_gpa": 38.354, "failures": [], "structure_from_the_learned_potential": {"cubic_cell_side_angstrom": 11.249, "positions_angstrom": {"Hf": [[0.334, 8.982, 10.575], [10.328, 3.669, 10.96]], "O": [[7.891, 3.797, 7.836], [11.148, 10.45, 6.235], [4.196, 10.165, 8.912], [7.118, 7.425, 5.714], [10.205, 6.715, 8.3], [9.776, 3.523, 1.68], [2.612, 6.333, 1.652], [5.897, 10.69, 6.028], [9.14, 0.566, 3.906], [1.198, 5.777, 6.587], [10.671, 10.523, 0.465], [7.853, 6.926, 1.955], [9.595, 4.941, 6.107], [9.643, 9.291, 9.777], [4.116, 2.116, 6.892], [0.692, 2.382, 11.051], [8.268, 9.751, 5.982], [10.98, 0.946, 2.044], [4.216, 2.826, 4.045], [7.427, 4.489, 1.718], [6.641, 10.169, 9.252], [10.507, 7.937, 0.888], [9.582, 5.984, 3.545], [1.506, 10.486, 3.668], [5.052, 5.037, 2.352], [1.93, 8.326, 5.844], [3.278, 8.394, 3.314], [2.469, 0.36, 1.312], [0.684, 7.275, 3.532], [10.102, 9.288, 3.306], [7.18, 7.501, 10.685], [7.843, 1.473, 6.371], [2.803, 5.42, 4.249], [6.296, 1.006, 4.024], [7.902, 8.274, 8.298], [0.733, 8.586, 8.572], [5.137, 10.571, 0.511], [4.878, 6.647, 4.675], [0.525, 4.166, 4.078], [7.426, 10.04, 3.218], [4.308, 5.163, 6.732], [1.694, 8.975, 1.158], [8.791, 2.775, 10.134], [6.398, 1.395, 9.7], [4.422, 10.863, 3.021], [2.368, 3.475, 1.95], [0.328, 4.687, 9.789], [0.153, 5.36, 1.304], [1.72, 1.937, 4.627], [10.272, 7.768, 5.541], [10.369, 2.295, 5.926], [4.609, 8.157, 6.81], [2.578, 11.107, 6.36], [6.819, 4.777, 10.31], [8.484, 3.143, 4.163], [1.536, 2.012, 7.903], [1.26, 7.041, 10.67], [6.568, 1.505, 1.615], [7.833, 10.258, 0.71], [3.701, 1.406, 9.877], [2.773, 4.326, 9.118], [9.238, 5.48, 11.08], [5.142, 3.543, 8.827], [6.298, 6.137, 7.96], [1.323, 10.745, 10.164], [5.252, 7.548, 1.739], [6.761, 4.349, 5.37], [4.385, 5.71, 10.894], [2.93, 6.875, 8.239]], "Ta": [[7.846, 9.204, 10.319], [0.873, 0.62, 0.4], [5.077, 0.045, 10.031], [2.74, 9.987, 2.436], [7.045, 3.149, 9.384], [4.078, 6.649, 2.863], [3.289, 2.569, 8.443], [5.997, 5.864, 6.058], [6.154, 11.08, 2.147], [7.668, 0.118, 5.124], [0.756, 7.111, 1.633], [9.108, 5.427, 1.764], [2.477, 3.582, 3.75], [8.722, 3.271, 6.021]], "Y": [[10.491, 2.439, 3.506], [2.213, 4.757, 0.111], [8.273, 6.161, 9.072], [6.341, 3.23, 3.225], [2.658, 9.335, 7.703], [8.441, 7.929, 3.966], [9.919, 8.803, 7.501], [4.238, 0.816, 5.169]], "Zr": [[0.419, 9.093, 4.755], [0.94, 1.026, 6.281], [6.225, 5.979, 0.824], [4.507, 5.542, 8.932], [9.477, 10.694, 2.145], [0.873, 6.296, 8.699], [3.034, 6.627, 6.049], [6.389, 9.0, 7.026], [11.062, 5.793, 5.049]]}}, "structure_relaxed_by_dft": {"cubic_cell_side_angstrom": 11.199, "positions_angstrom": {"Hf": [[0.366, 8.889, 10.57], [10.26, 3.611, 10.853]], "O": [[7.803, 3.854, 7.781], [11.04, 10.453, 6.244], [4.725, 9.801, 8.625], [7.101, 7.358, 5.75], [10.128, 6.699, 8.227], [9.72, 3.502, 1.613], [2.566, 6.296, 1.655], [5.81, 10.662, 5.964], [9.086, 0.584, 3.892], [1.216, 5.793, 6.553], [10.634, 10.48, 0.441], [7.824, 6.931, 1.937], [9.48, 4.951, 6.104], [9.64, 9.134, 9.791], [4.011, 2.271, 6.651], [0.672, 2.307, 10.968], [8.178, 9.715, 5.998], [11.024, 0.894, 2.098], [4.187, 2.768, 3.9], [7.41, 4.511, 1.697], [6.98, 10.482, 9.344], [10.423, 7.866, 0.972], [9.562, 5.983, 3.518], [1.62, 10.446, 3.779], [5.013, 4.983, 2.268], [1.863, 8.368, 5.976], [3.235, 8.268, 3.462], [2.503, 0.296, 1.378], [0.718, 7.23, 3.641], [10.099, 9.244, 3.333], [7.07, 7.485, 10.634], [7.77, 1.479, 6.361], [2.824, 5.381, 4.198], [6.246, 0.982, 3.965], [7.774, 8.324, 8.324], [0.718, 8.537, 8.564], [5.15, 10.507, 0.438], [4.959, 6.534, 4.572], [0.521, 4.158, 4.103], [7.402, 9.964, 3.284], [4.231, 5.196, 6.677], [1.668, 8.882, 1.244], [8.756, 2.712, 9.988], [6.233, 1.531, 9.952], [4.47, 10.694, 2.992], [2.261, 3.446, 1.904], [0.318, 4.684, 9.743], [0.116, 5.336, 1.333], [1.714, 1.917, 4.598], [10.194, 7.758, 5.559], [10.299, 2.312, 5.887], [4.513, 8.099, 6.568], [2.567, 11.103, 6.47], [6.769, 4.765, 10.259], [8.438, 3.155, 4.103], [1.46, 2.113, 7.851], [1.238, 6.991, 10.654], [6.629, 1.473, 1.592], [7.822, 10.163, 0.819], [3.682, 1.105, 9.442], [2.741, 4.294, 9.06], [9.19, 5.455, 10.969], [5.093, 3.501, 8.72], [6.19, 6.184, 7.949], [1.457, 10.588, 10.184], [5.181, 7.549, 1.693], [6.703, 4.257, 5.358], [4.338, 5.691, 10.838], [2.927, 6.918, 8.229]], "Ta": [[7.859, 9.165, 10.321], [0.916, 0.577, 0.436], [5.186, 11.165, 9.889], [2.775, 9.87, 2.496], [6.981, 3.163, 9.346], [4.068, 6.577, 2.827], [3.279, 2.564, 8.281], [5.966, 5.803, 6.037], [6.195, 10.998, 2.111], [7.595, 0.109, 5.102], [0.737, 7.069, 1.741], [9.101, 5.455, 1.712], [2.45, 3.551, 3.704], [8.627, 3.265, 5.978]], "Y": [[10.434, 2.465, 3.462], [2.168, 4.766, 0.084], [8.2, 6.155, 8.994], [6.324, 3.197, 3.153], [2.696, 9.328, 7.794], [8.388, 7.892, 3.995], [9.824, 8.813, 7.492], [4.131, 0.795, 5.068]], "Zr": [[0.413, 9.087, 4.81], [0.899, 1.068, 6.271], [6.201, 5.99, 0.79], [4.417, 5.558, 8.871], [9.476, 10.642, 2.173], [0.852, 6.287, 8.623], [3.03, 6.7, 5.922], [6.234, 8.987, 7.016], [10.973, 5.767, 5.086]]}}, "run_times": ["melt and quench on the learned potential PET-MAD-S 1.6 (with VASP's single points, to correct its pressure), 6 runs (99 to 102 atoms): 7,761 to 8,433 s each on 4 vCPUs (AMD EPYC).", "r²SCAN+rVV10 relaxation in VASP, 6 runs (99 to 102 atoms): 374 to 1,901 s each on 16 vCPUs (AMD EPYC, Intel Xeon).", "r²SCAN response to a field in VASP, 4 runs (99 to 102 atoms): 1,719 to 2,940 s each on 16 vCPUs (AMD EPYC, Intel Xeon).", "r²SCAN+rVV10 force constants in VASP, 4 runs (99 to 102 atoms): 494 to 948 s each on 16 vCPUs (AMD EPYC, Intel Xeon).", "r²SCAN+rVV10 elastic constants in VASP, 6 runs (99 to 102 atoms): 840 to 1,404 s each on 16 vCPUs (AMD EPYC, Intel Xeon).", "HSE06 levels in VASP, 4 runs (99 to 102 atoms): 278 to 382 s each on 16 vCPUs (AMD EPYC, Intel Xeon).", "r²SCAN optical spectrum in VASP, 4 runs (99 to 102 atoms): 742 to 1,134 s each on 16 vCPUs (AMD EPYC, Intel Xeon)."]}